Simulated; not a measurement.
{"formula": "Sr3Cu2Al7", "space_group": "R-3m", "property": "plasma frequency and Fermi velocity", "method": {"name": "r²SCAN", "program": "The DFT code and BoltzTraP2 26.3.1", "known_error": "In our tests on 28 metals, its plasma frequencies missed the measured ones by 13% in the median and were mostly too high, most of all in the magnets Fe and FeSn, at 1.7 and 2.6 times the measured."}, "notes": ["BoltzTraP2 interpolated the bands from 663 irreducible k-points. The sums over the Fermi surface are at 300 K, without spin–orbit coupling. The plasma frequency is Drude's, unscreened. All electrons are taken to have one mean free path λ, which isn't calculated. Correlations that make electrons heavier are left out."], "structure": {"cell": {"a": 5.721, "c": 26.325}, "sites": [["Sr", "3a", 0, 0, 0], ["Sr", "6c", 0, 0, 0.1432], ["Cu", "6c", 0, 0, 0.3352], ["Al", "3b", 0, 0, 0.5], ["Al", "18h", 0.1652, 0.8348, 0.2586]], "relaxed_in": "r²SCAN", "starting_structure": "a calculated one from the Alexandria database"}, "values": {"plasma_frequency_eV": 4.49, "rms_fermi_velocity_1e5_m_per_s": 6.54, "resistivity_times_mean_free_path_1e-16_ohm_m2": 16.7, "lowest_plasma_frequency_eV": 3.89, "highest_plasma_frequency_eV": 4.76, "resistivity_times_mean_free_path_along_best_axis_1e-16_ohm_m2": 15.4, "resistivity_times_mean_free_path_along_worst_axis_1e-16_ohm_m2": 20.0}, "ground_state": {"method": "r²SCAN", "program": "dft", "energy_above_hull_meV_per_atom": 26, "magnetic_order": "none"}, "notes_on_the_results": {"notes": ["The plasma frequency is 4.76 eV in the ab plane and 3.89 along c, with a root mean square of 4.49. On their own k-mesh, these sums have 0.37 states per eV and atom at the Fermi level.", "The resistivity times λ is 15.4 × 10⁻¹⁶ Ω m² in the ab plane and 20.0 along c, with a harmonic mean of 16.7."]}, "run_times": {"this_property": ["r²SCAN single point with band energies (12 atoms, 196 k-points, bands at 40 k-points): 12 s on 4 vCPUs (AMD EPYC).", "r²SCAN single point with band energies, 6 runs (12 atoms, 196 k-points): from 8 s (bands at 98 k-points) to 22 s (bands at 663 k-points) on 16 vCPUs (AMD EPYC), summing to 81 s.", "BoltzTraP2, band interpolation and Boltzmann transport, 4 runs (12 atoms, 5 bands): from 7 s (40 irreducible k-points) to 8 s (98 irreducible k-points) on 4 vCPUs (AMD EPYC), summing to 29 s.", "Together these used 24 vCPU-minutes."]}}